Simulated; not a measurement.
{"formula": "Ca2N", "space_group": "R-3m", "property": "relaxed structure and ground state", "method": {"name": "SCAN", "program": "VASP 6.6.1", "in_general": "The crystal is relaxed with density functional theory in VASP, a plane-wave PAW code, using SCAN, a meta-GGA functional, with spin. DFT starts from a learned potential's guess (PET-MAD or PET-OMat) where that lies near the starting structure, and from the starting structure too where the guess goes far. A few collinear magnetic orders are tried wherever a moment survives, and the relaxation keeps the starting symmetry unless such an order lowers it. All this is at 0 K, for perfectly ordered crystals, without zero-point energy, spin–orbit coupling, a Hubbard U or long-range dispersion forces. VASP gives the energies, forces and stresses, and our own optimiser moves the atoms and the cell, with the stress corrected for the finite cutoff."}, "structure": {"cell": {"a": 3.583, "c": 19.222}, "sites": [["Ca", "6c", 0, 0, 0.2687], ["N", "3a", 0, 0, 0]], "relaxed_in": "SCAN", "starting_structure": "a measured one from the Crystallography Open Database", "before_relaxation": {"space_group": "R-3m", "cell": {"a": 3.627, "c": 18.972}, "sites": [["Ca", "6c", 0, 0, 0.2663], ["N", "3a", 0, 0, 0]]}}, "values": {"volume_Å3_per_atom": 23.74, "density_g_per_cm3": 2.2, "formation_energy_eV_per_atom": -0.898, "band_gap_eV": 0.0, "magnetic_order": "none"}, "measured": ["Measured at 298 K: a = 3.627 Å and c = 18.972 Å (Baker et al., Acta Crystallographica E, 2001; COD 2200084). The relaxed volume is 1.1% smaller. In the measured cell, the relaxed fractional coordinates put every atom within 0.05 Å of its measured place."], "notes_on_the_results": {"notes": ["Relaxed Ca₂N: space group R-3m, 3 atoms in the primitive cell, 23.74 Å³ per atom, 2.20 g/cm³", "Neighbours: Ca has 3 N at 2.41 Å [CaN₃, with angles of 96°]. N has 6 Ca at 2.41 Å [NCa₆ octahedron, angles 84 to 96°]. The shortest Ca–Ca distance is 3.23 Å.", "The strongest bonds, judged by their lengths, form layers, and the shortest contact between those is Ca–Ca at 4.44 Å.", "Formation energy: −0.898 eV per atom, from fcc Ca (space group Fm-3m) and N₂ molecules.", "Magnetism: no moments survive from a start with parallel spins. The first, coarse run had moments, which died in the relaxation.", "Band gap (SCAN): none, so it is a metal. The density of states at the Fermi level, averaged over about 0.1 eV, is 0.27 per eV per atom."]}, "run_times": {"this_calculation": ["VASP, SCAN single point (3 atoms, 64 k-points, spin-polarised, light settings): 76 s on 4 vCPUs (Intel Xeon).", "The learned potential PET-OMat, finite-difference Hessian to precondition DFT's relaxation, 2 runs (3 atoms): 10 to 12 s each on 4 vCPUs (AMD EPYC).", "VASP, SCAN relaxation, 2 runs (3 atoms): 3.5 min (1,728 k-points, 3 steps) and 19 min (338 k-points, spin-polarised, 5 steps) on 16 vCPUs (Intel Xeon).", "VASP, SCAN single point with band energies (3 atoms, 722 k-points, bands at 180 k-points): 4.2 min on 4 vCPUs (Intel Xeon).", "Together these used 6.3 vCPU-hours."]}}